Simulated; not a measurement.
{"property": "formation energy and charge levels of a defect in a 2D semiconductor or insulator", "host": "monolayer GeSe (puckered)", "formula": "GeSe", "defect": "the atoms of CH on a site of Se", "symbol": "CH_Se", "series": ["Groups on a site of Se, in monolayer GeSe, with what is put in changing", "Monolayers with CH on the site of an anion, with the host changing"], "method": "Plane-wave PAW DFT in our DFT code, on a free-standing monolayer that repeats only in its plane, with no symmetry and no vibrations. r²SCAN+rVV10 made 90 rough relaxations in a cell of 48 sites at one k-point, from different sites, remade bonds, random moves and net spins, and from the lowest neutral shapes among 120 relaxations in a learned potential. The search had no starts from the learned potential PET-MAD. In 3,051 other cases its starts gave a neutral form over 0.1 eV (4% of a typical gap) below the other first starts' in 1.0%, and such a form of another defect in 2.4%. That test covered only neutral states. r²SCAN+rVV10 relaxed the lowest few at each charge in the main cell of 100 sites at Γ, and HSE06, which has no dispersion here, relaxed the lowest few of those, and each charge's shape at the next. r²SCAN+rVV10 also tried HSE06's lowest. rev-vdW-DF2 relaxed only r²SCAN+rVV10's lowest, or failing that HSE06's. Each of these three functionals has its own lattice, which is held. Forces were brought under 0.025 eV/Å. The charges from −2 to +2 were tried. The screened hybrid is a single point on HSE06's structure. It is r²SCAN with a share of exact exchange that follows the sheet's calculated screening, from 8% at short range to 100% at long range. Spin–orbit coupling is only in the values that name it, which are single points with any moment along the normal. Each listed charge's lowest state in the main cell was tested by our DFT code's search for lower electronic states. A charged cell is corrected to a lone defect by our own form of the dielectric-slab correction (after Komsa and others, Phys. Rev. X 4, 031044), with r²SCAN+rVV10's static polarisabilities and the far atoms' potentials.", "lab_check_and_known_error": "This kind missed its lab check for levels, sites and ionisation energies, and passed it for the type of doping. The levels were measured by tunnelling in Mo and W dichalcogenides on substrates, while these sheets are free, and are themselves uncertain by 0.1 to 0.35 eV. With spin–orbit shifts added, HSE06's one-electron levels missed 21 measured depths by 0.30 eV on average (14% of the gap, against a mark of 10%), mostly by being shallower, and ordered 87% of clearly different pairs rightly. Its charge transition levels missed 12 by 0.29 eV (15%), the screened hybrid's by 0.27 (14%), and both ordered only 55% rightly. HSE06 had the measured type of doping in 24 of 26 cases, and the site, shape or spin in 10 of 14, some of them measured on thicker crystals, and two hosts' ionisation energies missed by 3% on average. Before doubtful measurements were set aside those were 25 of 29, 10 of 15 and, for three hosts, 6%. No formation energy was checked against a measurement. In r²SCAN+rVV10, and mostly in Mo and W dichalcogenides, a cell about twice as large moved formation energies and levels by 0.02 eV on average (under 1% of the mean energy or gap), though a shallow carrier's can move by 0.2. In that functional VASP repeated 49 formation energies to 0.02 eV on average (0.7% of their mean size), and 99 levels to under 0.01 eV (0.3% of the gap). In 59 cases from across this kind, a search with three times the starts found an HSE06 state that was over 0.1 eV lower (4% of a typical gap) at 10 of 195 charges, by up to 0.85 eV, though at none in a Mo or W dichalcogenide.", "definitions": "A defect counts as named while its guests stay near their sites and no other atom leaves its own by most of a bond. Other defects of the same atoms, such as swaps, weren't searched in full. Charge transition levels are thermodynamic, between the lowest shapes and spins found at each charge, and include the weakly screened energy of charging a sheet in vacuum. Of the band gaps, only the screened hybrid's and G₀W₀'s have that energy too, so a level just beyond another method's edge (a negative depth) can be inside a free sheet's gap. The screened hybrid's depths can be a few tenths of an eV too large, as its gap is mostly wider than G₀W₀'s and lacks spin–orbit coupling. A substrate or a dielectric would narrow the gap, and make donors and acceptors shallower. A carrier spreads over the cell if its mean weight on the outer half of the atoms is over 60% of that on all. A charge that is only such a carrier isn't counted, and a method that doesn't hold a charge has no value for its levels. A defect that is positive at mid-gap acts as a donor, and one that is negative as an acceptor, while a neutral one may still be a deep trap. There two charges are given where a level lies within 0.1 eV, and a neutral defect's spread carrier counts as given up. The screening length is 2π times the in-plane polarisability. One-electron levels are Kohn–Sham eigenvalues above that method's valence band, aligned by the far atoms with no charge correction. They're among the ten bands on either side of the last filled one, less those that spread over the cell. Without spin or spin–orbit coupling each holds two electrons. HSE06's solid reservoirs have r²SCAN+rVV10's cells, which are scaled to its own minimum unless they hold layers, chains or molecules. In a limit that is rich in one of the host's elements, the monolayer sets the other's, and no further compound is considered. A method in which the monolayer is unstable against its elements has no such limits. Heights count from the bent sheet, and nearest atoms are in Å from the defect's middle, with z along the normal. Moments are Hirshfeld's. A small v is a vacancy.", "notes": ["CH_Se(+1) is counted, in r²SCAN+rVV10 and the runs that start from it, with another shape. There: One C lies 0.43 Å inwards and 0.52 Å sideways from a site of Se, with 1 H at 1.10 Å and 3 Ge at 2.01 (×2) and 2.08 Å. One H lies 0.38 Å outwards and 0.17 Å sideways from a site of Se, with 1 C at 1.10 Å. Around a taken site of Se, Ge–Ge has closed from 3.77 to 3.25 Å, Ge–Ge has closed from 3.95 to 3.34 Å and Ge–Ge has closed from 3.95 to 3.35 Å. The sheet bends by 0.4 Å across the cell.", "At the charge +2, r²SCAN+rVV10 didn't hold a further hole at the defect.", "At the charge -2, r²SCAN+rVV10 didn't hold a further electron at the defect.", "In HSE06 the charge +1 is stable over less than 0.15 eV, which is within the method's error."], "host_values": {"lattice_constants_Å": {"HSE06": [3.798, 4.605], "r²SCAN+rVV10": [3.765, 4.633], "rev-vdW-DF2": [3.96, 4.285]}, "bonds_in_HSE06_Å": {"Ge–Se": [2.52, 2.57]}, "band_gap_eV": {"HSE06": 1.91, "screened hybrid": 2.65, "r²SCAN+rVV10": 1.61, "rev-vdW-DF2": 1.19, "r²SCAN+rVV10 with spin–orbit coupling": 1.57, "G₀W₀ from r²SCAN, on HSE06's structure": 2.65}, "valence_band_from_the_vacuum_eV": {"HSE06": -5.12, "screened hybrid": -5.51, "r²SCAN+rVV10": -4.99, "rev-vdW-DF2": -4.71, "r²SCAN+rVV10 with spin–orbit coupling": -4.97}, "static_screening_length_in_r²SCAN+rVV10_Å": 46.0, "carriers_trapped_by_the_perfect_sheet": {"about": "In the same cells and methods, the sheet with no defect was searched for a pair of holes or of electrons that traps itself, from joined atoms and broken bonds, and in HSE06 for a single carrier, from a few distortions. A positive depth means that they are lower trapped than in the band, and a negative one that the state is metastable. No barrier to trapping was calculated, and none of this was checked against a measurement.", "states": [{"carriers": "an electron", "structure_in_HSE06": "No bond is made or broken. The largest moment is 0.23 μB, on Ge.", "transition": "(0/-1)", "below_the_conduction_band_eV": {"HSE06": -0.34, "screened hybrid": 0.04}}, {"carriers": "two electrons", "structure_in_HSE06": "Of the host's atoms, these have drawn together: Ge–Ge from 3.94 to 2.61 Å, Ge–Se from 3.45 to 2.61 Å and Ge–Se from 3.45 to 2.74 Å. Of the host's atoms, these have drawn apart: Ge–Se from 2.57 to 3.12 Å, Ge–Se from 2.57 to 3.16 Å and Ge–Se from 2.57 to 3.47 Å. The sheet bends by 0.3 Å across the cell.", "transition": "(0/-2)", "below_the_conduction_band_eV": {"HSE06": -0.17, "screened hybrid": 0.22, "r²SCAN+rVV10": -0.33}}]}, "formation_energy_eV_per_formula_unit": {"HSE06": -0.36, "r²SCAN+rVV10": -0.17, "rev-vdW-DF2": -0.29}}, "formation_energy_when_neutral_eV": {"caution": "Some of these results are doubtful; see the notes after them.", "from graphite, H₂ gas and solid Se (P3_121)": {"HSE06": 2.75, "r²SCAN+rVV10": 2.51, "rev-vdW-DF2": 2.52}, "on the two limits": "They are lower bounds, since a guest's own compounds with the host's elements may form first, which can raise them by several eV.", "Ge-rich, with C from graphite and H from H₂ gas": {"HSE06": 2.39, "r²SCAN+rVV10": 2.34, "rev-vdW-DF2": 2.23}, "Se-rich, with C from graphite and H from H₂ gas": {"HSE06": 2.75, "r²SCAN+rVV10": 2.51, "rev-vdW-DF2": 2.52}, "notes_on_the_results": {"caution": ["In rev-vdW-DF2 a carrier spreads over the cell, unlike in HSE06."]}}, "charge_with_the_Fermi_level_at_mid_gap": {"HSE06": "-1", "screened hybrid": "-1", "r²SCAN+rVV10": "-1", "rev-vdW-DF2": "-1"}, "charges_stable_within_the_gap": {"HSE06": [1, 0, -1], "screened hybrid": [1, 0, -1]}, "charge_transition_levels": [{"transition": "(+1/0)", "caution": "Some of these results are doubtful; see the notes after them.", "from_the_vacuum_eV": {"HSE06": -5.03, "screened hybrid": -5.22, "r²SCAN+rVV10": -5.11, "r²SCAN+rVV10 with spin–orbit coupling": -5.1}, "above_the_valence_band_eV": {"HSE06": 0.08, "screened hybrid": 0.3, "r²SCAN+rVV10": -0.12, "r²SCAN+rVV10 with spin–orbit coupling": -0.13}, "below_the_conduction_band_eV": {"HSE06": 1.82, "screened hybrid": 2.36, "r²SCAN+rVV10": 1.72, "r²SCAN+rVV10 with spin–orbit coupling": 1.7}, "notes_on_the_results": {"caution": ["The defect overlaps its images, so this value depends on the cell's size. In r²SCAN+rVV10 it moves by -0.18 eV from Γ to the zone's boundary. At the charge +1, r²SCAN+rVV10 has another shape or spin than HSE06, and rev-vdW-DF2 starts from that."]}}, {"transition": "(0/-1)", "caution": "Some of these results are doubtful; see the notes after them.", "from_the_vacuum_eV": {"HSE06": -4.49, "screened hybrid": -4.52, "r²SCAN+rVV10": -4.42, "rev-vdW-DF2": -4.36, "r²SCAN+rVV10 with spin–orbit coupling": -4.42}, "above_the_valence_band_eV": {"HSE06": 0.63, "screened hybrid": 0.99, "r²SCAN+rVV10": 0.57, "rev-vdW-DF2": 0.35, "r²SCAN+rVV10 with spin–orbit coupling": 0.55}, "below_the_conduction_band_eV": {"HSE06": 1.28, "screened hybrid": 1.66, "r²SCAN+rVV10": 1.04, "rev-vdW-DF2": 0.84, "r²SCAN+rVV10 with spin–orbit coupling": 1.02}, "notes_on_the_results": {"caution": ["In rev-vdW-DF2 a carrier spreads over the cell, unlike in HSE06."]}}], "agreement_of_the_methods": "HSE06, r²SCAN+rVV10 and rev-vdW-DF2 agree on the sign of the formation energy from the elements, and span 0.24 eV, or 9% of the largest. HSE06, screened hybrid, r²SCAN+rVV10 and rev-vdW-DF2 agree on its charge at mid-gap. From the vacuum, the 3 functionals' (+1/0) levels span 0.19 eV, or 10% of HSE06's gap. From the vacuum, the 4 functionals' (0/-1) levels span 0.16 eV, or 8% of HSE06's gap.", "states": [{"charge": 1, "method": "HSE06", "net_spin_μB": 0, "structure": "One C lies 0.15 Å inwards and 1.26 Å sideways from a site of Se, with 1 H at 1.10 Å and 3 Ge at 1.94 and 2.08 (×2) Å. From it, that site's other neighbours are 1 Ge at 4.29 Å. One H lies 0.62 Å outwards and 1.05 Å sideways from a site of Se, with 1 C at 1.10 Å. Around a taken site of Se, Ge–Ge has closed from 3.94 to 3.27 Å. Of the host's atoms, these have drawn together: Ge–Se from 3.45 to 2.76 Å. The sheet bends by 0.3 Å across the cell.", "Bader_charges_e": ["C -1.15", "H +0.03"], "one_electron_levels_in_the_gap_eV": {"HSE06": ["1.54: empty, 63% on Ge, 32% on Se"], "r²SCAN+rVV10 with spin–orbit coupling": ["0.25 (×2): empty"]}, "charge_correction_eV": 0.55, "nearest_atoms": ["C -0.53 -0.28 0.78", "H 0.22 -0.39 1.57", "Ge -1.36 -1.99 0.41", "Ge -1.46 1.50 1.30", "Ge 0.23 0.09 -1.12", "Ge 2.32 -2.13 1.14", "Ge 2.44 2.81 1.03", "Se -1.64 -1.56 -1.92", "Se -3.69 0.48 0.86", "Se 0.29 -3.72 0.91", "Se -1.55 2.72 -1.07", "Se 2.26 -1.59 -1.28", "Se 4.11 0.91 1.02"], "next_states_found": [{"higher_by_eV": {"HSE06": 0.08}, "net_spin_μB": 0, "structure": "One C lies 0.46 Å inwards and 0.44 Å sideways from a site of Se, with 1 H at 1.10 Å and 3 Ge at 1.88, 2.10 and 2.15 Å. One H lies 0.35 Å outwards and 0.27 Å sideways from a site of Se, with 1 C at 1.10 Å. Around a taken site of Se, Ge–Ge has closed from 3.94 to 3.03 Å. The sheet bends by 0.4 Å across the cell."}, {"higher_by_eV": {"HSE06": 0.12}, "net_spin_μB": 0, "structure": "One C lies 0.45 Å inwards and 0.54 Å sideways from a site of Se, with 1 H at 1.09 Å and 3 Ge at 1.99 (×2) and 2.11 Å. One H lies 0.37 Å outwards and 0.13 Å sideways from a site of Se, with 1 C at 1.09 Å. Around a taken site of Se, Ge–Ge has closed from 3.80 to 3.26 Å and Ge–Ge has closed from 3.94 to 3.31 Å (×2). The sheet bends by 0.4 Å across the cell. Its moments are opposed (a broken-symmetry state), so this isn't a true gap between multiplets."}]}, {"charge": 0, "method": "HSE06", "net_spin_μB": 1, "structure": "One C lies 0.40 Å inwards and 0.47 Å sideways from a site of Se, with 1 H at 1.10 Å and 3 Ge at 2.03 (×2) and 2.05 Å. One H lies 0.41 Å outwards and 0.24 Å sideways from a site of Se, with 1 C at 1.10 Å. Around a taken site of Se, Ge–Ge has closed from 3.80 to 3.26 Å, Ge–Ge has closed from 3.94 to 3.34 Å and Ge–Ge has closed from 3.94 to 3.35 Å. The sheet bends by 0.3 Å across the cell.", "largest_moments_μB": ["C 0.14", "Ge 0.13", "Ge 0.12", "Ge 0.10", "Se 0.07", "Se 0.07", "Se 0.05"], "Bader_charges_e": ["C -1.14", "H +0.03"], "one_electron_levels_in_the_gap_eV": {"HSE06": ["0.56: down, empty, 46% on Ge, 40% on Se, 12% on C"], "r²SCAN+rVV10 with spin–orbit coupling": ["0.32: empty"]}, "nearest_atoms": ["C 0.00 0.35 0.59", "H 0.00 -0.35 1.43", "Ge 1.63 1.53 0.83", "Ge -1.63 1.53 0.84", "Ge 0.00 -0.48 -1.28", "Ge 1.86 -2.98 1.28", "Ge -1.86 -2.99 1.28", "Se -1.91 2.21 -1.55", "Se 1.91 2.20 -1.55", "Se 3.67 -0.07 1.03", "Se -3.67 -0.07 1.04", "Se -1.83 -2.36 -1.16", "Se 1.83 -2.37 -1.16"], "next_states_found": [{"higher_by_eV": {"HSE06": 0.41}, "net_spin_μB": 1, "structure": "One Ge lies 0.33 Å outwards and 0.99 Å sideways from a site of Ge, with 1 C at 2.08 Å and 2 Se at 2.50 and 2.67 Å. One C lies 0.05 Å outwards and 1.36 Å sideways from a site of Se, with 1 H at 1.09 Å and 3 Ge at 1.93, 2.04 and 2.08 Å. From it, that site's other neighbours are 1 Ge at 3.54 Å. One H lies 0.92 Å outwards and 1.25 Å sideways from a site of Se, with 1 C at 1.09 Å. Those two sites are 2.57 Å apart. Of the host's atoms, these have drawn together: Ge–Ge from 3.94 to 2.66 Å. Of the host's atoms, these have drawn apart: Ge–Se from 2.57 to 3.19 Å. The sheet bends by 0.3 Å across the cell."}]}, {"charge": -1, "method": "HSE06", "net_spin_μB": 0, "structure": "One C lies 0.42 Å inwards and 0.35 Å sideways from a site of Se, with 1 H at 1.10 Å and 3 Ge at 1.99 and 2.05 (×2) Å. One H lies 0.40 Å outwards and 0.36 Å sideways from a site of Se, with 1 C at 1.10 Å. Around a taken site of Se, Ge–Ge has closed from 3.80 to 3.19 Å and Ge–Ge has closed from 3.94 to 3.37 Å (×2).", "Bader_charges_e": ["C -1.23", "H +0.01"], "one_electron_levels_in_the_gap_eV": {"HSE06": ["0.17: filled, 48% on Se, 42% on Ge, 8% on C"], "r²SCAN+rVV10 with spin–orbit coupling": ["0.21 (×2): filled"]}, "charge_correction_eV": 0.6, "nearest_atoms": ["C 0.00 0.35 0.65", "H 0.00 -0.35 1.49", "Ge 0.00 -0.37 -1.20", "Ge 1.59 1.58 1.04", "Ge -1.59 1.58 1.04", "Ge 1.87 -2.87 1.25", "Ge -1.87 -2.87 1.25", "Se 1.89 2.34 -1.39", "Se -1.89 2.34 -1.39", "Se -1.84 -2.31 -1.17", "Se 1.84 -2.31 -1.17", "Se -3.72 -0.07 1.05", "Se 3.72 -0.07 1.05"]}], "lowest_neutral_shapes_of_the_search": [{"method": "r²SCAN+rVV10, roughly, in the small cell", "above_the_lowest_eV": 0.0, "net_spin_μB": 1, "structure": "One C lies 0.39 Å inwards and 0.40 Å sideways from a site of Se, with 1 H at 1.10 Å and 3 Ge at 1.97 and 2.06 (×2) Å. One H lies 0.40 Å outwards and 0.35 Å sideways from a site of Se, with 1 C at 1.10 Å. Around a taken site of Se, Ge–Ge has closed from 3.95 to 3.26 Å, Ge–Ge has closed from 3.77 to 3.26 Å and Ge–Ge has closed from 3.95 to 3.47 Å."}, {"method": "r²SCAN+rVV10, roughly, in the small cell", "above_the_lowest_eV": 0.73, "net_spin_μB": 1, "structure": "One C lies 0.30 Å inwards and 0.78 Å sideways from a site of Se, with 1 H at 1.10 Å and 3 Ge at 2.00, 2.04 and 2.06 Å. From it, that site's other neighbours are 1 Ge at 3.80 Å. One H lies 0.41 Å outwards and 0.64 Å sideways from a site of Se, with 1 C at 1.10 Å. Around a taken site of Se, Ge–Ge has closed from 3.95 to 3.35 Å. Of the host's atoms, these have drawn apart: Ge–Se from 2.56 to 3.18 Å."}, {"method": "r²SCAN+rVV10, roughly, in the small cell", "above_the_lowest_eV": 0.91, "net_spin_μB": 1, "structure": "One C lies 0.56 Å inwards and 0.24 Å sideways from a site of Se, with 3 Ge at 1.91, 1.93 and 2.00 Å. One H lies 0.76 Å beyond the sheet's outer plane of atoms, in line with a site of Se on the sheet's far side along the normal, with 1 Ge at 1.53 Å. Around a taken site of Se, Ge–Ge has closed from 3.77 to 3.13 Å, Ge–Ge has closed from 3.95 to 3.18 Å and Ge–Ge has closed from 3.95 to 3.47 Å."}, {"method": "r²SCAN+rVV10, roughly, in the small cell", "above_the_lowest_eV": 1.36, "net_spin_μB": 1, "structure": "One Ge lies 1.44 Å inwards and 0.41 Å sideways from a site of Ge, with 1 H at 1.57 Å, 1 C at 1.88 Å and 2 Se at 2.42 Å. One C lies 0.54 Å inwards and 0.83 Å sideways from a site of Se, with 3 Ge at 1.88 and 1.99 (×2) Å. One H lies 0.20 Å beyond the sheet's outer plane of atoms, leaning from its nearest atom, with 1 Ge at 1.57 Å. Around a taken site of Se, Ge–Ge has closed from 3.77 to 3.27 Å. Those two sites are 2.53 Å apart. The sheet bends by 0.2 Å across the cell."}], "run_times": ["r²SCAN+rVV10 single point in our DFT code (48 atoms): 20 s on 4 vCPUs (AMD EPYC).", "r²SCAN+rVV10 rough relaxations of the search, up to eight in turn, in our DFT code, 16 runs (49 atoms): 72 to 2,108 s each on 4 vCPUs (AMD EPYC 9755).", "relaxations with a learned potential, and not DFT (49 atoms): 3 s on one shared H100.", "r²SCAN+rVV10 single point in our DFT code, 5 runs (100 to 101 atoms): 56 to 226 s each on 16 vCPUs (AMD EPYC, AMD EPYC 9755, Intel Xeon).", "r²SCAN+rVV10 relaxation in our DFT code, 10 runs (101 atoms): 234 to 1,062 s each on 16 vCPUs (AMD EPYC 9755, Intel Xeon 6975P-C).", "HSE06 single point in our DFT code (100 atoms): 16 s on one H200.", "HSE06 relaxation in our DFT code, 11 runs (101 atoms): 17 to 39 s each on one H100.", "HSE06 search for a lower electronic state in our DFT code, 4 runs (101 atoms): 53 to 64 s each on one H100.", "r²SCAN+rVV10 search for a lower electronic state in our DFT code, in which at least one calculation stopped for want of memory (101 atoms): 385 s on 16 vCPUs (AMD EPYC 9755).", "r²SCAN+rVV10 search for a lower electronic state in our DFT code (101 atoms): 20 s on one H100.", "screened hybrid single point in our DFT code (100 atoms): 41 s on one H200.", "screened hybrid single point with a search for a lower electronic state in our DFT code, 3 runs (101 atoms): 60 to 158 s each on one H100.", "rev-vdW-DF2 single point in our DFT code (100 atoms): 39 s on 16 vCPUs (AMD EPYC).", "rev-vdW-DF2 relaxation with a search for a lower electronic state in our DFT code, 3 runs (101 atoms): 253 to 753 s each on 16 vCPUs (AMD EPYC 9755).", "r²SCAN+rVV10 spin–orbit single point in our DFT code (100 atoms): 13 s on one H200.", "r²SCAN+rVV10 spin–orbit single point with a search for a lower electronic state in our DFT code, 3 runs (101 atoms): 19 to 45 s each on one H100.", "r²SCAN+rVV10 search for a lower electronic state in our DFT code, 2 runs (101 atoms): 410 to 790 s each on 16 vCPUs (AMD EPYC 9755)."]}